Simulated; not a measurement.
{"material": "amorphous Sn₀.₆Al₀.₄O₁.₈ on GaN", "family": "amorphous insulators on GaN and silicon carbide", "design": {"channel": "GaN", "host": "Sn", "guest": "Al", "share": 0.4, "nitrogen": 0}, "what": "one periodic stack of amorphous Sn₀.₆Al₀.₄O₁.₈ and GaN(0001), with two interfaces", "formula": "Al18Ga120Sn27H18N120O90", "method": "Quenched from the melt with the learned potential PET-MAD, and partly relaxed in r²SCAN with the channel's inner planes held. The barriers use this stack's line-up, HSE06 edges for the channel, and dielectric-dependent PBE0 edges for the vibrating glass. The channel is two mirrored halves, whose backs are capped with hydrogen and face each other across a gap.", "check_against_measurements": {"summary": "Barriers for holes were compared with 18 photoemission values from three groups, mostly of simple oxides on GaN. A change of insulator within one group's values was 0.63 eV off, against 1.03 eV for predicting no change, but among the metal oxides alone it was hardly better than predicting no change. Barriers for electrons failed the same check (1.6 eV off, no better than no change), and oxynitrides, the interface's own dipole and the other properties are unchecked.", "properties": {"barrier for holes": {"bar": "missed, with an error in a change of 0.63 eV, where 0.5 was allowed and predicting no change gives 1.03", "least_change_taken_as_resolved": "0.65 eV"}}, "failed": {"barrier for electrons": "an error in a change of 1.63 eV, against a bar of 0.50 and 1.60 for predicting no change"}}, "known_limit": "Against 12 measured cases on GaN and SiC, ten of this method's conduction edges were within about 0.8 eV, as often high as low. MgO's was about 3 eV too low, and that of an oxide of Al and Ti 1.5 eV too high. So a change in the barrier for electrons between insulators was no better than predicting none.", "caveats": ["By our own rule, a cell is partly crystallised if its cations' strongest Bragg peak is over half a perfect crystal's. Glassy ones have 0.15 to 0.4 of it, and some lie between.", "The hybrid's gaps of these glasses can miss those of real films by about 2 eV either way. Silica's is 9.9 eV against a measured 8.9 (Afanas'ev and Stesmans, 2000), and MgO's barriers on GaN are 2.3 eV for holes and 0.1 for electrons, against a measured 1.2 and 2.8 (Supardan and colleagues, 2019)."], "quench_ps": 13.8, "partly_crystallised": false, "strongest_bragg_peak_of_the_cations": 0.325, "barriers_ev": {"electrons": -0.748, "holes": 1.556}, "r2scan_gap_at_one_k_point_ev": 1.508, "largest_force_left_ev_angstrom": 0.23, "structure_from_learned_potential": {"lattice_angstrom": [[9.567, 5.524, 0.0], [-9.567, 5.524, 0.0], [0.0, 0.0, 48.075]], "sites_fractional": [["Ga", 0.0005, 0.5022, 0.5836], ["Ga", 0.167, 0.8357, 0.5854], ["Ga", 0.0, 0.0015, 0.5833], ["Ga", 0.1698, 0.34, 0.5836], ["Ga", 0.3418, 0.6692, 0.5853], ["Ga", 0.3281, 0.1628, 0.5811], ["Ga", 0.5012, 0.4986, 0.582], ["Ga", 0.667, 0.8359, 0.5831], ["Ga", 0.4992, 0.9991, 0.5836], ["Ga", 0.6687, 0.3325, 0.5835], ["Ga", 0.8366, 0.6679, 0.585], ["Ga", 0.837, 0.1702, 0.5843], ["N", 0.1717, 0.6696, 0.5723], ["N", 0.3304, 0.9982, 0.5697], ["N", 0.1647, 0.1704, 0.5701], ["N", 0.3364, 0.5028, 0.5696], ["N", 0.5008, 0.8329, 0.5692], ["N", 0.4995, 0.3295, 0.5697], ["N", 0.6691, 0.6679, 0.571], ["N", 0.8357, 0.003, 0.5702], ["N", 0.6692, 0.166, 0.5705], ["N", 0.8338, 0.5002, 0.5701], ["N", 0.001, 0.8358, 0.5702], ["N", 0.0018, 0.337, 0.5702], ["Ga", 0.1682, 0.6676, 0.5308], ["Ga", 0.3327, 0.9988, 0.5296], ["Ga", 0.1659, 0.1673, 0.5295], ["Ga", 0.3336, 0.5009, 0.5296], ["Ga", 0.4997, 0.8328, 0.5296], ["Ga", 0.5004, 0.3328, 0.5294], ["Ga", 0.6677, 0.6673, 0.5301], ["Ga", 0.8336, 0.0006, 0.5298], ["Ga", 0.6671, 0.1662, 0.5301], ["Ga", 0.8334, 0.5002, 0.5299], ["Ga", 0.0002, 0.8335, 0.53], ["Ga", 0.9999, 0.3337, 0.5298], ["N", 0.0, 0.5, 0.5163], ["N", 0.1667, 0.8333, 0.5163], ["N", 0.0, 0.0, 0.5163], ["N", 0.1667, 0.3333, 0.5163], ["N", 0.3333, 0.6667, 0.5163], ["N", 0.3333, 0.1667, 0.5163], ["N", 0.5, 0.5, 0.5163], ["N", 0.6667, 0.8333, 0.5163], ["N", 0.5, 0.0, 0.5163], ["N", 0.6667, 0.3333, 0.5163], ["N", 0.8333, 0.6667, 0.5163], ["N", 0.8333, 0.1667, 0.5163], ["Ga", 0.0, 0.5, 0.4756], ["Ga", 0.1667, 0.8333, 0.4756], ["Ga", 0.0, 0.0, 0.4756], ["Ga", 0.1667, 0.3333, 0.4756], ["Ga", 0.3333, 0.6667, 0.4756], ["Ga", 0.3333, 0.1667, 0.4756], ["Ga", 0.5, 0.5, 0.4756], ["Ga", 0.6667, 0.8333, 0.4756], ["Ga", 0.5, 0.0, 0.4756], ["Ga", 0.6667, 0.3333, 0.4756], ["Ga", 0.8333, 0.6667, 0.4756], ["Ga", 0.8333, 0.1667, 0.4756], ["N", 0.1667, 0.6667, 0.4623], ["N", 0.3333, 1.0, 0.4623], ["N", 0.1667, 0.1667, 0.4623], ["N", 0.3333, 0.5, 0.4623], ["N", 0.5, 0.8333, 0.4623], ["N", 0.5, 0.3333, 0.4623], ["N", 0.6667, 0.6667, 0.4623], ["N", 0.8333, 1.0, 0.4623], ["N", 0.6667, 0.1667, 0.4623], ["N", 0.8333, 0.5, 0.4623], ["N", 0.0, 0.8333, 0.4623], ["N", 1.0, 0.3333, 0.4623], ["Ga", 0.1667, 0.6667, 0.4216], ["Ga", 0.3333, 1.0, 0.4216], ["Ga", 0.1667, 0.1667, 0.4216], ["Ga", 0.3333, 0.5, 0.4216], ["Ga", 0.5, 0.8333, 0.4216], ["Ga", 0.5, 0.3333, 0.4216], ["Ga", 0.6667, 0.6667, 0.4216], ["Ga", 0.8333, 1.0, 0.4216], ["Ga", 0.6667, 0.1667, 0.4216], ["Ga", 0.8333, 0.5, 0.4216], ["Ga", 0.0, 0.8333, 0.4216], ["Ga", 1.0, 0.3333, 0.4216], ["N", 0.0, 0.5, 0.4082], ["N", 0.1667, 0.8333, 0.4082], ["N", 0.0, 0.0, 0.4082], ["N", 0.1667, 0.3333, 0.4082], ["N", 0.3333, 0.6667, 0.4082], ["N", 0.3333, 0.1667, 0.4082], ["N", 0.5, 0.5, 0.4082], ["N", 0.6667, 0.8333, 0.4082], ["N", 0.5, 0.0, 0.4082], ["N", 0.6667, 0.3333, 0.4082], ["N", 0.8333, 0.6667, 0.4082], ["N", 0.8333, 0.1667, 0.4082], ["Ga", 0.0, 0.5, 0.3675], ["Ga", 0.1667, 0.8333, 0.3675], ["Ga", 0.0, 0.0, 0.3675], ["Ga", 0.1667, 0.3333, 0.3675], ["Ga", 0.3333, 0.6667, 0.3675], ["Ga", 0.3333, 0.1667, 0.3675], ["Ga", 0.5, 0.5, 0.3675], ["Ga", 0.6667, 0.8333, 0.3675], ["Ga", 0.5, 0.0, 0.3675], ["Ga", 0.6667, 0.3333, 0.3675], ["Ga", 0.8333, 0.6667, 0.3675], ["Ga", 0.8333, 0.1667, 0.3675], ["N", 0.1667, 0.6667, 0.3542], ["N", 0.3333, 1.0, 0.3542], ["N", 0.1667, 0.1667, 0.3542], ["N", 0.3333, 0.5, 0.3542], ["N", 0.5, 0.8333, 0.3542], ["N", 0.5, 0.3333, 0.3542], ["N", 0.6667, 0.6667, 0.3542], ["N", 0.8333, 1.0, 0.3542], ["N", 0.6667, 0.1667, 0.3542], ["N", 0.8333, 0.5, 0.3542], ["N", 0.0, 0.8333, 0.3542], ["N", 1.0, 0.3333, 0.3542], ["H", 0.3333, 1.0, 0.333], ["H", 0.1667, 0.1667, 0.333], ["H", 0.3333, 0.5, 0.333], ["H", 0.5, 0.8333, 0.333], ["H", 0.6667, 0.6667, 0.333], ["H", 0.6667, 0.1667, 0.333], ["H", 0.8333, 0.5, 0.333], ["H", 0.0, 0.8333, 0.333], ["H", 1.0, 0.3333, 0.333], ["Ga", 0.0007, 0.5015, 0.9979], ["Ga", 0.1698, 0.83, 0.9984], ["Ga", 0.0078, 0.9949, 0.0003], ["Ga", 0.1716, 0.3327, 0.0005], ["Ga", 0.3393, 0.6673, 0.9995], ["Ga", 0.3385, 0.1679, 0.0007], ["Ga", 0.5033, 0.4995, 0.0002], ["Ga", 0.6742, 0.8324, 0.9978], ["Ga", 0.5039, 0.9969, 0.0012], ["Ga", 0.6696, 0.3352, 0.0013], ["Ga", 0.8324, 0.6626, 0.998], ["Ga", 0.8389, 0.1694, 0.0019], ["N", 0.1698, 0.6646, 0.0125], ["N", 0.3365, 0.999, 0.0131], ["N", 0.1694, 0.1652, 0.0139], ["N", 0.3359, 0.4989, 0.0134], ["N", 0.5085, 0.8332, 0.0135], ["N", 0.5029, 0.3337, 0.0141], ["N", 0.6682, 0.6654, 0.0133], ["N", 0.8401, 0.0009, 0.0124], ["N", 0.6694, 0.1665, 0.0137], ["N", 0.8364, 0.4997, 0.0136], ["N", 0.0016, 0.8251, 0.0134], ["N", 0.0063, 0.3376, 0.0131], ["Ga", 0.1668, 0.6664, 0.0531], ["Ga", 0.3331, 0.9994, 0.0537], ["Ga", 0.1667, 0.1663, 0.054], ["Ga", 0.3339, 0.5002, 0.0537], ["Ga", 0.5016, 0.8329, 0.0537], ["Ga", 0.5003, 0.3337, 0.0542], ["Ga", 0.6673, 0.6667, 0.0534], ["Ga", 0.8338, 0.9991, 0.0534], ["Ga", 0.6667, 0.1667, 0.0542], ["Ga", 0.8344, 0.5009, 0.0536], ["Ga", 1.0, 0.8311, 0.0535], ["Ga", 0.0015, 0.3352, 0.0537], ["N", 0.0, 0.5, 0.0673], ["N", 0.1667, 0.8333, 0.0673], ["N", 0.0, 0.0, 0.0673], ["N", 0.1667, 0.3333, 0.0673], ["N", 0.3333, 0.6667, 0.0673], ["N", 0.3333, 0.1667, 0.0673], ["N", 0.5, 0.5, 0.0673], ["N", 0.6667, 0.8333, 0.0673], ["N", 0.5, 0.0, 0.0673], ["N", 0.6667, 0.3333, 0.0673], ["N", 0.8333, 0.6667, 0.0673], ["N", 0.8333, 0.1667, 0.0673], ["Ga", 0.0, 0.5, 0.108], ["Ga", 0.1667, 0.8333, 0.108], ["Ga", 0.0, 0.0, 0.108], ["Ga", 0.1667, 0.3333, 0.108], ["Ga", 0.3333, 0.6667, 0.108], ["Ga", 0.3333, 0.1667, 0.108], ["Ga", 0.5, 0.5, 0.108], ["Ga", 0.6667, 0.8333, 0.108], ["Ga", 0.5, 0.0, 0.108], ["Ga", 0.6667, 0.3333, 0.108], ["Ga", 0.8333, 0.6667, 0.108], ["Ga", 0.8333, 0.1667, 0.108], ["N", 0.1667, 0.6667, 0.1214], ["N", 0.3333, 1.0, 0.1214], ["N", 0.1667, 0.1667, 0.1214], ["N", 0.3333, 0.5, 0.1214], ["N", 0.5, 0.8333, 0.1214], ["N", 0.5, 0.3333, 0.1214], ["N", 0.6667, 0.6667, 0.1214], ["N", 0.8333, 1.0, 0.1214], ["N", 0.6667, 0.1667, 0.1214], ["N", 0.8333, 0.5, 0.1214], ["N", 0.0, 0.8333, 0.1214], ["N", 1.0, 0.3333, 0.1214], ["Ga", 0.1667, 0.6667, 0.1621], ["Ga", 0.3333, 1.0, 0.1621], ["Ga", 0.1667, 0.1667, 0.1621], ["Ga", 0.3333, 0.5, 0.1621], ["Ga", 0.5, 0.8333, 0.1621], ["Ga", 0.5, 0.3333, 0.1621], ["Ga", 0.6667, 0.6667, 0.1621], ["Ga", 0.8333, 1.0, 0.1621], ["Ga", 0.6667, 0.1667, 0.1621], ["Ga", 0.8333, 0.5, 0.1621], ["Ga", 0.0, 0.8333, 0.1621], ["Ga", 1.0, 0.3333, 0.1621], ["N", 0.0, 0.5, 0.1754], ["N", 0.1667, 0.8333, 0.1754], ["N", 0.0, 0.0, 0.1754], ["N", 0.1667, 0.3333, 0.1754], ["N", 0.3333, 0.6667, 0.1754], ["N", 0.3333, 0.1667, 0.1754], ["N", 0.5, 0.5, 0.1754], ["N", 0.6667, 0.8333, 0.1754], ["N", 0.5, 0.0, 0.1754], ["N", 0.6667, 0.3333, 0.1754], ["N", 0.8333, 0.6667, 0.1754], ["N", 0.8333, 0.1667, 0.1754], ["Ga", 0.0, 0.5, 0.2161], ["Ga", 0.1667, 0.8333, 0.2161], ["Ga", 0.0, 0.0, 0.2161], ["Ga", 0.1667, 0.3333, 0.2161], ["Ga", 0.3333, 0.6667, 0.2161], ["Ga", 0.3333, 0.1667, 0.2161], ["Ga", 0.5, 0.5, 0.2161], ["Ga", 0.6667, 0.8333, 0.2161], ["Ga", 0.5, 0.0, 0.2161], ["Ga", 0.6667, 0.3333, 0.2161], ["Ga", 0.8333, 0.6667, 0.2161], ["Ga", 0.8333, 0.1667, 0.2161], ["N", 0.1667, 0.6667, 0.2294], ["N", 0.3333, 1.0, 0.2294], ["N", 0.1667, 0.1667, 0.2294], ["N", 0.3333, 0.5, 0.2294], ["N", 0.5, 0.8333, 0.2294], ["N", 0.5, 0.3333, 0.2294], ["N", 0.6667, 0.6667, 0.2294], ["N", 0.8333, 1.0, 0.2294], ["N", 0.6667, 0.1667, 0.2294], ["N", 0.8333, 0.5, 0.2294], ["N", 0.0, 0.8333, 0.2294], ["N", 1.0, 0.3333, 0.2294], ["H", 0.3333, 1.0, 0.2506], ["H", 0.1667, 0.1667, 0.2506], ["H", 0.3333, 0.5, 0.2506], ["H", 0.5, 0.8333, 0.2506], ["H", 0.6667, 0.6667, 0.2506], ["H", 0.6667, 0.1667, 0.2506], ["H", 0.8333, 0.5, 0.2506], ["H", 0.0, 0.8333, 0.2506], ["H", 1.0, 0.3333, 0.2506], ["Sn", 0.592, 0.6422, 0.9332], ["Sn", 0.1484, 0.0073, 0.6468], ["O", 0.0419, 0.9214, 0.912], ["O", 0.9495, 0.1867, 0.6737], ["O", 0.3599, 0.2364, 0.7779], ["Sn", 0.2169, 0.0049, 0.9373], ["Sn", 0.315, 0.9314, 0.6936], ["Al", 0.9129, 0.5451, 0.7636], ["O", 0.3023, 0.56, 0.7168], ["Al", 0.0446, 0.5428, 0.9265], ["Al", 0.2404, 0.1408, 0.7492], ["O", 0.7184, 0.0779, 0.9109], ["Sn", 0.2408, 0.4844, 0.8945], ["Al", 0.7706, 0.4388, 0.698], ["O", 0.1841, 0.3839, 0.6211], ["O", 0.7715, 0.9814, 0.7165], ["O", 0.0298, 0.9603, 0.9638], ["O", 0.6697, 0.8713, 0.6204], ["O", 0.1235, 0.8593, 0.6749], ["O", 0.2159, 0.6433, 0.9134], ["O", 0.4171, 0.8412, 0.8255], ["Sn", 0.6903, 0.9063, 0.8889], ["Sn", 0.7078, 0.0934, 0.6978], ["Sn", 0.8353, 0.004, 0.6457], ["Al", 0.7145, 0.8297, 0.7357], ["O", 0.593, 0.191, 0.8057], ["O", 0.9009, 0.5276, 0.7241], ["O", 0.4147, 0.126, 0.6708], ["Al", 0.0054, 0.252, 0.9437], ["O", 0.9537, 0.3036, 0.856], ["Sn", 0.5855, 0.0231, 0.8211], ["O", 0.792, 0.4069, 0.8624], ["Sn", 0.0589, 0.0984, 0.8945], ["O", 0.9136, 0.1708, 0.7708], ["O", 0.3661, 0.9778, 0.9177], ["O", 0.242, 0.7512, 0.7151], ["O", 0.7994, 0.6326, 0.9609], ["O", 0.0439, 0.3797, 0.9165], ["Al", 0.1157, 0.2621, 0.6959], ["O", 0.1696, 0.3178, 0.9612], ["Sn", 0.0274, 0.7797, 0.8137], ["O", 0.6624, 0.5126, 0.9146], ["O", 0.6077, 0.4673, 0.8128], ["O", 0.8011, 0.8445, 0.7652], ["O", 0.843, 0.8551, 0.6674], ["Al", 0.4272, 0.7023, 0.8397], ["Al", 0.511, 0.8642, 0.6389], ["O", 0.0991, 0.051, 0.772], ["O", 0.5113, 0.5155, 0.757], ["Sn", 0.3847, 0.2475, 0.6991], ["O", 0.7112, 0.6803, 0.7179], ["Al", 0.7771, 0.4899, 0.9401], ["O", 0.1979, 0.4177, 0.6724], ["O", 0.1606, 0.2861, 0.874], ["O", 0.4803, 0.4582, 0.6195], ["Al", 0.3971, 0.5742, 0.7468], ["O", 0.2096, 0.8422, 0.9605], ["O", 0.004, 0.0186, 0.6228], ["Sn", 0.6859, 0.6806, 0.8323], ["O", 0.1318, 0.8352, 0.6234], ["O", 0.5264, 0.7522, 0.7386], ["O", 0.2464, 0.268, 0.7244], ["O", 0.0684, 0.5288, 0.7587], ["O", 0.5165, 0.7802, 0.9139], ["Sn", 0.6702, 0.1653, 0.9434], ["O", 0.0578, 0.6602, 0.8394], ["O", 0.7856, 0.6449, 0.8605], ["O", 0.0195, 0.5228, 0.674], ["O", 0.5936, 0.3884, 0.7124], ["Al", 0.8904, 0.9001, 0.9387], ["O", 0.1971, 0.9569, 0.8236], ["O", 0.049, 0.3384, 0.7223], ["O", 0.179, 0.1511, 0.6771], ["Al", 0.6481, 0.5217, 0.7383], ["Sn", 0.4256, 0.4363, 0.7957], ["O", 0.2849, 0.566, 0.8573], ["O", 0.383, 0.4744, 0.9172], ["O", 0.0855, 0.4007, 0.8123], ["Al", 0.329, 0.3289, 0.9433], ["O", 0.0331, 0.1216, 0.8214], ["Sn", 0.3711, 0.5102, 0.6469], ["O", 0.8512, 0.2041, 0.9635], ["Al", 0.784, 0.5368, 0.8862], ["Al", 0.6757, 0.3673, 0.7964], ["O", 0.7201, 0.459, 0.7631], ["Sn", 0.0204, 0.3618, 0.6466], ["Sn", 0.3719, 0.8173, 0.9356], ["O", 0.466, 0.968, 0.6196], ["O", 0.841, 0.6618, 0.6223], ["Sn", 0.7813, 0.2335, 0.8807], ["O", 0.6587, 0.987, 0.6625], ["O", 0.8727, 0.8273, 0.8172], ["O", 0.5332, 0.6662, 0.674], ["O", 0.8764, 0.1866, 0.6225], ["O", 0.9169, 0.5716, 0.9117], ["O", 0.7629, 0.7986, 0.9115], ["O", 0.5302, 0.9952, 0.9627], ["Sn", 0.4375, 0.7544, 0.7017], ["O", 0.2423, 0.1864, 0.9172], ["O", 0.4434, 0.3862, 0.668], ["Sn", 0.9777, 0.6554, 0.6478], ["O", 0.6432, 0.0603, 0.8609], ["O", 0.4954, 0.6261, 0.8143], ["O", 0.311, 0.0715, 0.724], ["O", 0.3793, 0.813, 0.6672], ["O", 0.7485, 0.2786, 0.6883], ["O", 0.3956, 0.6766, 0.6232], ["Sn", 0.9597, 0.46, 0.8337], ["Sn", 0.488, 0.2861, 0.6384], ["O", 0.9777, 0.5064, 0.9601], ["O", 0.8592, 0.4391, 0.7985], ["Sn", 0.2095, 0.1237, 0.8082], ["O", 0.794, 0.5761, 0.6743], ["O", 0.2793, 0.4636, 0.7725], ["O", 0.338, 0.1832, 0.9626], ["O", 0.9963, 0.5036, 0.6225], ["O", 0.657, 0.3161, 0.6216], ["O", 0.7082, 0.9569, 0.8085], ["O", 0.5049, 0.9706, 0.7105], ["O", 0.7162, 0.8242, 0.9607], ["O", 0.7369, 0.3143, 0.9146], ["O", 0.883, 0.0271, 0.8725], ["O", 0.991, 0.7154, 0.7759], ["Al", 0.1047, 0.2913, 0.8384], ["O", 0.6728, 0.3319, 0.9628], ["Sn", 0.0957, 0.5422, 0.715], ["O", 0.5938, 0.7639, 0.858], ["Sn", 0.8863, 0.9997, 0.7911], ["Sn", 0.0687, 0.3575, 0.7695], ["O", 0.3066, 0.1488, 0.6204], ["O", 0.951, 0.0885, 0.9291], ["Al", 0.7195, 0.6924, 0.6802], ["O", 0.285, 0.3165, 0.8249], ["O", 0.3696, 0.6813, 0.9625], ["O", 0.484, 0.4791, 0.9619]]}, "structure_after_r2scan": {"lattice_angstrom": [[9.567, 5.524, 0.0], [-9.567, 5.524, 0.0], [0.0, 0.0, 48.075]], "sites_fractional": [["Ga", 0.9988, 0.5011, 0.5836], ["Ga", 0.1656, 0.8341, 0.5851], ["Ga", 0.9972, 0.9995, 0.5835], ["Ga", 0.1674, 0.3383, 0.5833], ["Ga", 0.3394, 0.6677, 0.5851], ["Ga", 0.3255, 0.1612, 0.5803], ["Ga", 0.4995, 0.4981, 0.5818], ["Ga", 0.6646, 0.8346, 0.5832], ["Ga", 0.4967, 0.997, 0.5837], ["Ga", 0.6672, 0.3311, 0.5834], ["Ga", 0.8351, 0.6671, 0.5849], ["Ga", 0.8347, 0.1681, 0.5841], ["N", 0.1698, 0.6681, 0.5723], ["N", 0.3291, 0.997, 0.5696], ["N", 0.1616, 0.1684, 0.5701], ["N", 0.3344, 0.5015, 0.5697], ["N", 0.4987, 0.8315, 0.5693], ["N", 0.498, 0.3288, 0.5699], ["N", 0.6677, 0.6671, 0.5711], ["N", 0.8334, 0.0012, 0.5704], ["N", 0.667, 0.1644, 0.5707], ["N", 0.8323, 0.4993, 0.5703], ["N", 0.9996, 0.8347, 0.5704], ["N", 0.9995, 0.3356, 0.5703], ["Ga", 0.1679, 0.6674, 0.5306], ["Ga", 0.3327, 0.9985, 0.5294], ["Ga", 0.1652, 0.167, 0.5294], ["Ga", 0.3334, 0.5009, 0.5295], ["Ga", 0.4995, 0.8328, 0.5295], ["Ga", 0.5003, 0.3328, 0.5292], ["Ga", 0.6677, 0.6674, 0.5301], ["Ga", 0.8334, 0.0004, 0.5298], ["Ga", 0.6667, 0.166, 0.53], ["Ga", 0.8333, 0.5002, 0.5298], ["Ga", 0.0001, 0.8335, 0.53], ["Ga", 0.9997, 0.3337, 0.5297], ["N", 0.0, 0.5, 0.5163], ["N", 0.1667, 0.8333, 0.5163], ["N", 0.0, 0.0, 0.5163], ["N", 0.1667, 0.3333, 0.5163], ["N", 0.3333, 0.6667, 0.5163], ["N", 0.3333, 0.1667, 0.5163], ["N", 0.5, 0.5, 0.5163], ["N", 0.6667, 0.8333, 0.5163], ["N", 0.5, 0.0, 0.5163], ["N", 0.6667, 0.3333, 0.5163], ["N", 0.8333, 0.6667, 0.5163], ["N", 0.8333, 0.1667, 0.5163], ["Ga", 0.0, 0.5, 0.4756], ["Ga", 0.1667, 0.8333, 0.4756], ["Ga", 0.0, 0.0, 0.4756], ["Ga", 0.1667, 0.3333, 0.4756], ["Ga", 0.3333, 0.6667, 0.4756], ["Ga", 0.3333, 0.1667, 0.4756], ["Ga", 0.5, 0.5, 0.4756], ["Ga", 0.6667, 0.8333, 0.4756], ["Ga", 0.5, 0.0, 0.4756], ["Ga", 0.6667, 0.3333, 0.4756], ["Ga", 0.8333, 0.6667, 0.4756], ["Ga", 0.8333, 0.1667, 0.4756], ["N", 0.1667, 0.6667, 0.4623], ["N", 0.3333, 1.0, 0.4623], ["N", 0.1667, 0.1667, 0.4623], ["N", 0.3333, 0.5, 0.4623], ["N", 0.5, 0.8333, 0.4623], ["N", 0.5, 0.3333, 0.4623], ["N", 0.6667, 0.6667, 0.4623], ["N", 0.8333, 1.0, 0.4623], ["N", 0.6667, 0.1667, 0.4623], ["N", 0.8333, 0.5, 0.4623], ["N", 0.0, 0.8333, 0.4623], ["N", 1.0, 0.3333, 0.4623], ["Ga", 0.1667, 0.6667, 0.4216], ["Ga", 0.3333, 1.0, 0.4216], ["Ga", 0.1667, 0.1667, 0.4216], ["Ga", 0.3333, 0.5, 0.4216], ["Ga", 0.5, 0.8333, 0.4216], ["Ga", 0.5, 0.3333, 0.4216], ["Ga", 0.6667, 0.6667, 0.4216], ["Ga", 0.8333, 1.0, 0.4216], ["Ga", 0.6667, 0.1667, 0.4216], ["Ga", 0.8333, 0.5, 0.4216], ["Ga", 0.0, 0.8333, 0.4216], ["Ga", 1.0, 0.3333, 0.4216], ["N", 0.0, 0.5, 0.4082], ["N", 0.1667, 0.8333, 0.4082], ["N", 0.0, 0.0, 0.4082], ["N", 0.1667, 0.3333, 0.4082], ["N", 0.3333, 0.6667, 0.4082], ["N", 0.3333, 0.1667, 0.4082], ["N", 0.5, 0.5, 0.4082], ["N", 0.6667, 0.8333, 0.4082], ["N", 0.5, 0.0, 0.4082], ["N", 0.6667, 0.3333, 0.4082], ["N", 0.8333, 0.6667, 0.4082], ["N", 0.8333, 0.1667, 0.4082], ["Ga", 0.0, 0.5, 0.3675], ["Ga", 0.1667, 0.8333, 0.3675], ["Ga", 0.0, 0.0, 0.3675], ["Ga", 0.1667, 0.3333, 0.3675], ["Ga", 0.3333, 0.6667, 0.3675], ["Ga", 0.3333, 0.1667, 0.3675], ["Ga", 0.5, 0.5, 0.3675], ["Ga", 0.6667, 0.8333, 0.3675], ["Ga", 0.5, 0.0, 0.3675], ["Ga", 0.6667, 0.3333, 0.3675], ["Ga", 0.8333, 0.6667, 0.3675], ["Ga", 0.8333, 0.1667, 0.3675], ["N", 0.1667, 0.6667, 0.3542], ["N", 0.3333, 1.0, 0.3542], ["N", 0.1667, 0.1667, 0.3542], ["N", 0.3333, 0.5, 0.3542], ["N", 0.5, 0.8333, 0.3542], ["N", 0.5, 0.3333, 0.3542], ["N", 0.6667, 0.6667, 0.3542], ["N", 0.8333, 1.0, 0.3542], ["N", 0.6667, 0.1667, 0.3542], ["N", 0.8333, 0.5, 0.3542], ["N", 0.0, 0.8333, 0.3542], ["N", 1.0, 0.3333, 0.3542], ["H", 0.3333, 1.0, 0.333], ["H", 0.1667, 0.1667, 0.333], ["H", 0.3333, 0.5, 0.333], ["H", 0.5, 0.8333, 0.333], ["H", 0.6667, 0.6667, 0.333], ["H", 0.6667, 0.1667, 0.333], ["H", 0.8333, 0.5, 0.333], ["H", 0.0, 0.8333, 0.333], ["H", 1.0, 0.3333, 0.333], ["Ga", 0.998, 0.5032, 0.9985], ["Ga", 0.1678, 0.8309, 0.9994], ["Ga", 0.0068, 0.9983, 0.0008], ["Ga", 0.1659, 0.3321, 0.0004], ["Ga", 0.3361, 0.6673, 0.9995], ["Ga", 0.3354, 0.1676, 0.0004], ["Ga", 0.4969, 0.4976, 0.0008], ["Ga", 0.6683, 0.8302, 0.9984], ["Ga", 0.5008, 0.9984, 0.0001], ["Ga", 0.6681, 0.3356, 0.0014], ["Ga", 0.8364, 0.6731, 0.9999], ["Ga", 0.8322, 0.1686, 0.0009], ["N", 0.1674, 0.6648, 0.0127], ["N", 0.3349, 0.0001, 0.013], ["N", 0.1687, 0.1678, 0.0139], ["N", 0.3306, 0.4989, 0.0136], ["N", 0.5046, 0.8346, 0.0131], ["N", 0.5009, 0.333, 0.0138], ["N", 0.6653, 0.664, 0.0135], ["N", 0.8363, 0.0011, 0.0119], ["N", 0.6657, 0.1668, 0.0135], ["N", 0.8337, 0.5034, 0.0134], ["N", 0.0037, 0.8312, 0.0145], ["N", 0.0003, 0.3365, 0.0126], ["Ga", 0.1667, 0.6664, 0.0534], ["Ga", 0.3333, 0.9998, 0.0537], ["Ga", 0.1669, 0.1668, 0.0542], ["Ga", 0.3328, 0.5001, 0.054], ["Ga", 0.501, 0.8334, 0.0536], ["Ga", 0.5, 0.3334, 0.0542], ["Ga", 0.6667, 0.6664, 0.0538], ["Ga", 0.8334, 0.9996, 0.0533], ["Ga", 0.6661, 0.1664, 0.0542], ["Ga", 0.8339, 0.5012, 0.0538], ["Ga", 0.0006, 0.8325, 0.0543], ["Ga", 0.0006, 0.3347, 0.0536], ["N", 0.0, 0.5, 0.0673], ["N", 0.1667, 0.8333, 0.0673], ["N", 0.0, 0.0, 0.0673], ["N", 0.1667, 0.3333, 0.0673], ["N", 0.3333, 0.6667, 0.0673], ["N", 0.3333, 0.1667, 0.0673], ["N", 0.5, 0.5, 0.0673], ["N", 0.6667, 0.8333, 0.0673], ["N", 0.5, 0.0, 0.0673], ["N", 0.6667, 0.3333, 0.0673], ["N", 0.8333, 0.6667, 0.0673], ["N", 0.8333, 0.1667, 0.0673], ["Ga", 0.0, 0.5, 0.108], ["Ga", 0.1667, 0.8333, 0.108], ["Ga", 0.0, 0.0, 0.108], ["Ga", 0.1667, 0.3333, 0.108], ["Ga", 0.3333, 0.6667, 0.108], ["Ga", 0.3333, 0.1667, 0.108], ["Ga", 0.5, 0.5, 0.108], ["Ga", 0.6667, 0.8333, 0.108], ["Ga", 0.5, 0.0, 0.108], ["Ga", 0.6667, 0.3333, 0.108], ["Ga", 0.8333, 0.6667, 0.108], ["Ga", 0.8333, 0.1667, 0.108], ["N", 0.1667, 0.6667, 0.1214], ["N", 0.3333, 1.0, 0.1214], ["N", 0.1667, 0.1667, 0.1214], ["N", 0.3333, 0.5, 0.1214], ["N", 0.5, 0.8333, 0.1214], ["N", 0.5, 0.3333, 0.1214], ["N", 0.6667, 0.6667, 0.1214], ["N", 0.8333, 1.0, 0.1214], ["N", 0.6667, 0.1667, 0.1214], ["N", 0.8333, 0.5, 0.1214], ["N", 0.0, 0.8333, 0.1214], ["N", 1.0, 0.3333, 0.1214], ["Ga", 0.1667, 0.6667, 0.1621], ["Ga", 0.3333, 1.0, 0.1621], ["Ga", 0.1667, 0.1667, 0.1621], ["Ga", 0.3333, 0.5, 0.1621], ["Ga", 0.5, 0.8333, 0.1621], ["Ga", 0.5, 0.3333, 0.1621], ["Ga", 0.6667, 0.6667, 0.1621], ["Ga", 0.8333, 1.0, 0.1621], ["Ga", 0.6667, 0.1667, 0.1621], ["Ga", 0.8333, 0.5, 0.1621], ["Ga", 0.0, 0.8333, 0.1621], ["Ga", 1.0, 0.3333, 0.1621], ["N", 0.0, 0.5, 0.1754], ["N", 0.1667, 0.8333, 0.1754], ["N", 0.0, 0.0, 0.1754], ["N", 0.1667, 0.3333, 0.1754], ["N", 0.3333, 0.6667, 0.1754], ["N", 0.3333, 0.1667, 0.1754], ["N", 0.5, 0.5, 0.1754], ["N", 0.6667, 0.8333, 0.1754], ["N", 0.5, 0.0, 0.1754], ["N", 0.6667, 0.3333, 0.1754], ["N", 0.8333, 0.6667, 0.1754], ["N", 0.8333, 0.1667, 0.1754], ["Ga", 0.0, 0.5, 0.2161], ["Ga", 0.1667, 0.8333, 0.2161], ["Ga", 0.0, 0.0, 0.2161], ["Ga", 0.1667, 0.3333, 0.2161], ["Ga", 0.3333, 0.6667, 0.2161], ["Ga", 0.3333, 0.1667, 0.2161], ["Ga", 0.5, 0.5, 0.2161], ["Ga", 0.6667, 0.8333, 0.2161], ["Ga", 0.5, 0.0, 0.2161], ["Ga", 0.6667, 0.3333, 0.2161], ["Ga", 0.8333, 0.6667, 0.2161], ["Ga", 0.8333, 0.1667, 0.2161], ["N", 0.1667, 0.6667, 0.2294], ["N", 0.3333, 1.0, 0.2294], ["N", 0.1667, 0.1667, 0.2294], ["N", 0.3333, 0.5, 0.2294], ["N", 0.5, 0.8333, 0.2294], ["N", 0.5, 0.3333, 0.2294], ["N", 0.6667, 0.6667, 0.2294], ["N", 0.8333, 1.0, 0.2294], ["N", 0.6667, 0.1667, 0.2294], ["N", 0.8333, 0.5, 0.2294], ["N", 0.0, 0.8333, 0.2294], ["N", 1.0, 0.3333, 0.2294], ["H", 0.3333, 1.0, 0.2506], ["H", 0.1667, 0.1667, 0.2506], ["H", 0.3333, 0.5, 0.2506], ["H", 0.5, 0.8333, 0.2506], ["H", 0.6667, 0.6667, 0.2506], ["H", 0.6667, 0.1667, 0.2506], ["H", 0.8333, 0.5, 0.2506], ["H", 0.0, 0.8333, 0.2506], ["H", 1.0, 0.3333, 0.2506], ["Sn", 0.5591, 0.6331, 0.9338], ["Sn", 0.1469, 0.0013, 0.6461], ["O", 0.0203, 0.8979, 0.9133], ["O", 0.9381, 0.1783, 0.6737], ["O", 0.3317, 0.2109, 0.7771], ["Sn", 0.1985, 0.9954, 0.938], ["Sn", 0.2964, 0.9162, 0.6937], ["Al", 0.8839, 0.5189, 0.7635], ["O", 0.282, 0.5491, 0.7178], ["Al", 0.0222, 0.5195, 0.9268], ["Al", 0.2198, 0.1361, 0.747], ["O", 0.7077, 0.0789, 0.9093], ["Sn", 0.2121, 0.4589, 0.8945], ["Al", 0.751, 0.4236, 0.6974], ["O", 0.1772, 0.3785, 0.6211], ["O", 0.7544, 0.9708, 0.7195], ["O", 0.0234, 0.9629, 0.9643], ["O", 0.6622, 0.8671, 0.6206], ["O", 0.1046, 0.8454, 0.6746], ["O", 0.1928, 0.6237, 0.914], ["O", 0.3747, 0.8084, 0.8261], ["Sn", 0.6707, 0.8896, 0.8891], ["Sn", 0.6906, 0.0787, 0.699], ["Sn", 0.826, 0.9956, 0.6462], ["Al", 0.6975, 0.8123, 0.7367], ["O", 0.56, 0.1646, 0.8056], ["O", 0.8775, 0.5079, 0.7241], ["O", 0.388, 0.1042, 0.6695], ["Al", 0.9836, 0.2272, 0.9435], ["O", 0.9158, 0.2699, 0.8541], ["Sn", 0.5376, 0.9895, 0.8197], ["O", 0.772, 0.3912, 0.8608], ["Sn", 0.0299, 0.0717, 0.8955], ["O", 0.8628, 0.1742, 0.772], ["O", 0.3359, 0.9603, 0.9158], ["O", 0.2211, 0.7377, 0.7153], ["O", 0.8429, 0.6829, 0.9612], ["O", 0.0225, 0.3591, 0.9172], ["Al", 0.1034, 0.254, 0.6952], ["O", 0.1497, 0.3024, 0.9612], ["Sn", 0.9812, 0.7447, 0.8125], ["O", 0.6494, 0.5092, 0.9249], ["O", 0.5718, 0.431, 0.8126], ["O", 0.7948, 0.8389, 0.766], ["O", 0.8247, 0.8448, 0.6689], ["Al", 0.3965, 0.677, 0.8407], ["Al", 0.5014, 0.8577, 0.6391], ["O", 0.0682, 0.0795, 0.7674], ["O", 0.4889, 0.4964, 0.7578], ["Sn", 0.3669, 0.232, 0.6975], ["O", 0.6941, 0.6637, 0.719], ["Al", 0.7922, 0.5195, 0.9457], ["O", 0.1863, 0.4112, 0.6724], ["O", 0.127, 0.26, 0.8737], ["O", 0.4757, 0.4575, 0.6195], ["Al", 0.3769, 0.5572, 0.7472], ["O", 0.1996, 0.8378, 0.9613], ["O", 0.9952, 0.0085, 0.6234], ["Sn", 0.6335, 0.6191, 0.8383], ["O", 0.1313, 0.8318, 0.6233], ["O", 0.5092, 0.7346, 0.7391], ["O", 0.2379, 0.2665, 0.7224], ["O", 0.0441, 0.5101, 0.759], ["O", 0.4954, 0.7743, 0.9136], ["Sn", 0.6537, 0.1715, 0.9405], ["O", 0.0276, 0.6391, 0.8388], ["O", 0.6313, 0.5253, 0.8714], ["O", 0.0019, 0.51, 0.6746], ["O", 0.5732, 0.3726, 0.7116], ["Al", 0.87, 0.8605, 0.9412], ["O", 0.1517, 0.9278, 0.8182], ["O", 0.0321, 0.323, 0.7225], ["O", 0.1644, 0.1406, 0.6764], ["Al", 0.6234, 0.5008, 0.7385], ["Sn", 0.393, 0.4064, 0.796], ["O", 0.2504, 0.5443, 0.8581], ["O", 0.361, 0.4599, 0.917], ["O", 0.0597, 0.3752, 0.8119], ["Al", 0.3106, 0.3176, 0.9437], ["O", 0.985, 0.0863, 0.8197], ["Sn", 0.3604, 0.5034, 0.6465], ["O", 0.8337, 0.201, 0.9621], ["Al", 0.7089, 0.4576, 0.8931], ["Al", 0.6474, 0.3402, 0.796], ["O", 0.6912, 0.4314, 0.7627], ["Sn", 0.0108, 0.3538, 0.6461], ["Sn", 0.3482, 0.8077, 0.935], ["O", 0.4619, 0.9656, 0.6199], ["O", 0.8374, 0.6595, 0.6225], ["Sn", 0.7364, 0.2064, 0.8765], ["O", 0.647, 0.9747, 0.6636], ["O", 0.816, 0.7581, 0.8236], ["O", 0.5177, 0.6529, 0.675], ["O", 0.8692, 0.1804, 0.6226], ["O", 0.8752, 0.5194, 0.9128], ["O", 0.7374, 0.78, 0.9122], ["O", 0.5161, 0.0034, 0.9609], ["Sn", 0.4198, 0.7404, 0.7022], ["O", 0.2157, 0.172, 0.9177], ["O", 0.4293, 0.3744, 0.6673], ["Sn", 0.969, 0.6495, 0.6484], ["O", 0.6107, 0.0265, 0.8586], ["O", 0.4554, 0.5858, 0.8173], ["O", 0.2884, 0.0579, 0.7233], ["O", 0.3655, 0.8018, 0.6675], ["O", 0.7271, 0.2613, 0.6885], ["O", 0.3886, 0.6724, 0.6234], ["Sn", 0.938, 0.4391, 0.8334], ["Sn", 0.482, 0.2851, 0.6372], ["O", 0.9679, 0.5159, 0.9609], ["O", 0.8323, 0.4206, 0.7989], ["Sn", 0.1639, 0.096, 0.8046], ["O", 0.7766, 0.5636, 0.6743], ["O", 0.255, 0.4417, 0.7721], ["O", 0.3304, 0.1778, 0.962], ["O", 0.992, 0.5006, 0.6228], ["O", 0.6531, 0.3144, 0.6219], ["O", 0.6503, 0.9253, 0.8012], ["O", 0.4864, 0.956, 0.7114], ["O", 0.6926, 0.8066, 0.9612], ["O", 0.6417, 0.2705, 0.9053], ["O", 0.8603, 0.9993, 0.8719], ["O", 0.957, 0.6915, 0.7742], ["Al", 0.065, 0.2573, 0.8383], ["O", 0.6834, 0.3438, 0.9623], ["Sn", 0.075, 0.5283, 0.7155], ["O", 0.5666, 0.7457, 0.858], ["Sn", 0.8415, 0.0002, 0.7883], ["Sn", 0.0458, 0.3372, 0.7686], ["O", 0.301, 0.1478, 0.6197], ["O", 0.9228, 0.0623, 0.9296], ["Al", 0.7044, 0.6801, 0.681], ["O", 0.2424, 0.2806, 0.8237], ["O", 0.363, 0.6808, 0.962], ["O", 0.4577, 0.4723, 0.9632]]}, "definitions": "The barrier for holes is the channel's valence edge less the insulator's, and that for electrons is the insulator's conduction edge less the channel's. By our own rule, the glass's valence edge passes over one filled level for every 20 anions, which in oxides usually puts it 0.2 to 0.7 eV under the highest, and with nitrogen can put it further. Its conduction edge passes over up to as many empty levels that are spread over fewer than ten atoms.", "run_times": ["r²SCAN and HSE06 on the channel's crystal (4 atoms): 11 s on 16 vCPUs (Intel Xeon).", "melt, quench and vibrations of the glass with PET-MAD, 6 runs (112 atoms): 1,920 to 2,768 s each on 4 vCPUs (AMD EPYC).", "r²SCAN relaxation of the glass in the DFT code, 6 runs (112 atoms): 139 to 294 s each on 16 vCPUs (AMD EPYC, Intel Xeon).", "levels of the glass in the DFT code, once with HSE06 and twice with dielectric-dependent PBE0, 6 runs (112 atoms): 239 to 422 s each on 16 vCPUs (AMD EPYC, Intel Xeon).", "melt and quench of the insulator on the channel with PET-MAD, 10 runs (303 atoms): 1,075 to 1,761 s each on 16 vCPUs (AMD EPYC).", "r²SCAN relaxation of the stack in the DFT code, 10 runs (393 atoms): 393 to 1,209 s each on 16 vCPUs (Intel Xeon)."]}